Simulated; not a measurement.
{"reaction": "[SbF₂(OH)₄]⁻ + 2 H⁺ + 2 e⁻ ⇌ [SbF₂(OH)₂]⁻ + 2 H₂O", "what": "Reduction of Sb(V) with 2 × fluoride, at a net charge of −1, to Sb(III), with a proton for each electron", "ligand": {"name": "fluoride", "as_a_neutral_molecule": "HF", "SMILES_without_its_movable_protons,_and_with_its_donors_numbered": "[F-:1]"}, "about": "An equilibrium in water at 25 °C and infinite dilution, of the sort that decides what wet etches, cleans and polishes dissolve and keep in solution. A complex here has one central atom, and is given in its lowest form found, with whatever number of bound waters that has. Ions and ligands are crossed to fill series, so many of these species would really precipitate, polymerise or react further, or form too slowly to be seen, and none of that is considered.", "series": ["Reduction of M(V) with 2 × fluoride, at a net charge of −1, to M(III), with a proton for each electron", "Reduction of Sb(V) with 2 × L, at a net charge of −1, to Sb(III), with a proton for each electron", "Reduction of Sb(V) with n × fluoride, at a net charge of −1, to Sb(III), with a proton for each electron", "Reduction of Sb(V) with 2 × fluoride, at a net charge of q, to Sb(III), with a proton for each electron"], "method": {"solvent": "There are two models of the water, both inside a continuum. The fuller one gives each solute 12 explicit outer waters, beyond any that are bound to its centre. The other has no outer waters. The continuum has no hydrogen bonds, and hydrates small or highly charged ions too weakly, so without outer waters a reaction that neutralises charge is often too favourable by many powers of ten.", "structures": "The learned potential OrbMol-v2, with a cheap continuum and corrections from DFT, searched the number of bound waters, the donors, the protons' places, the shape and the conformation. The lowest forms were then relaxed in B3LYP-D4 by PySCF, in C-PCM water with SMD's radii, with def2-SVP on H to F, def2-TZVP on heavier atoms (less the main groups' f functions), and diffuse functions on N, chalcogens and halogens. They were ranked by their free energy in ωB97M-V, the main method, less 8 kJ/mol for each bound water, which is our estimate of its gain from outer waters. The lowest was given outer waters, as were any close second and any likely form with one or two more bound waters, which may last only among outer ones. The lowest of those was then taken, by that method and the potential's vibrations, or by DFT's own where those were in doubt. It's used in every method. The model with no outer waters uses the form from which that cluster was begun, which needn't be its own lowest. Except under its clusters, a species is described below as it is with no outer waters.", "outer_waters": "The learned potential searched about 250 arrangements of the outer waters on that form, and B3LYP-D4 relaxed the whole of the likeliest cluster in which the solute keeps its protons and ligands. Its vibrations are from one-sided differences of DFT's forces, less the potential's estimate of their anharmonic error. A solute X has the chemical potential of X(H₂O)₁₂, less that of (H₂O)₁₂ at a twelfth of the liquid's concentration. One minimum so stands for the liquid's many arrangements. Bound waters may come off as it relaxes, which leaves more than 12 outer ones, and those further ones are subtracted at water's own chemical potential. The solute's conformation isn't searched again among the waters, so it may keep an inner hydrogen bond that they would really open. A free ligand, or an ion with only water's ligands, usually has the mean of two or three independent searches. Any CCSD(T) value with outer waters is ωB97M-V's, plus what CCSD(T) changes in the reaction without them, in which each proton is for this counted as H₃O⁺ less H₂O. There is none if a species has another form among the waters.", "free_energies": "All methods share the terms for nuclear motion: a rigid rotor with B3LYP-D4's unscaled harmonic vibrations, from differences of its forces, with Grimme's free-rotor entropy for modes under about 100 cm⁻¹. Small imaginary wavenumbers, which waters' nearly free turns often give, count as real. The terms include the spin's multiplicity and the symmetry number, which for a complex and its clusters is that of its donors on the nearest ideal polyhedron, halved if it's chiral and its ligand isn't. A linear complex has the whole molecule's, if that is larger. Other forms, conformers and orbital degeneracy aren't counted. Solutes are at 1 mol/L, and water is the pure liquid.", "energies": "Final energies are single points by PySCF, in the def2-TZVPD basis with density fitting, in SMD's continuum of water at 25 °C, with SMD18's radii for Br and I and at least 2 Å for each metal. Elements past Kr have def2's scalar-relativistic core potentials, and there is no other relativity, no spin–orbit coupling and no counterpoise correction. The second continuum is C-PCM, with 1.2 times the van der Waals radii (1.32 Å for H, and at least 2.4 Å for metals) and no surface tensions. The values in a vacuum are on the same structures. There most ions with two or more negative charges don't bind their last electrons, which only the basis holds in. CCSD(T) is a composite estimate of its basis limit in a vacuum, with ωB97M-V's solvation energy added: Hartree–Fock in quadruple zeta, MP2's correlation extrapolated from triple and quadruple zeta (both by PySCF), and Psi4's DLPNO-CCSD(T) less its local MP2 in triple zeta, with its normal cut-offs, but for a tight one on pairs and looser ones on triples. The bases are jun-cc-pV(n+d)Z for H, B to F and Al to Cl, cc-pwCVnZ for the d block, and aug-cc-pwCVnZ less its highest diffuse shell for the heavier p block, with core potentials from Cu on. The d block's outer cores and the heavier p block's d shells are correlated, and other cores are frozen. On 14 small reactions of ours, the local approximation was 0.014 eV (0.6% of their mean size) from canonical CCSD(T) on average, and at most 0.04 eV (3%), and bound every complex a little too weakly.", "water": "With outer waters, a water molecule's chemical potential is the step from (H₂O)₁₂ to (H₂O)₁₃, by the means of about 16 searches of each. Without them, it's that of one molecule in the continuum, at 55.34 mol/L.", "electrons": "The electron is at the standard hydrogen electrode, with H₂ gas at 1 bar calculated in the same method.", "properties": "Charges, spins and Wiberg's bond orders are of ωB97M-V's orbitals in SMD, in intrinsic atomic orbitals that are built on the free atoms' Hartree–Fock orbitals. The frontier levels are that calculation's too, where the lowest empty one is often a diffuse state, and the dipole is about the centre of mass.", "tests": "Of 464 species that were searched again with twice the starts, 13 came out over 14 kJ/mol lower with outer waters, which is 2.5 powers of ten in a constant, and 13 as much higher. The largest fall was 25 kJ/mol. Of 925 searches of outer waters on ions that had several, 1 ended over 25 kJ/mol above their middle one, or the lower of two. Such a stray is left out, but wouldn't be noticed in a complex with a ligand, which nearly always has only one. In 189 reactions with no outer waters, ωB97M-V/def2-QZVPPD was 2.9 kJ/mol from the main method on average (4.2% of their free energies' mean size). In 189 reactions with no outer waters, ωB97M-V by Psi4 was 0.9 kJ/mol from the main method on average (1.3% of their free energies' mean size).", "runs": "The runs below include those on rival forms, whose warnings needn't apply to the forms that are used."}, "results": [{"model": "with 12 outer waters", "equation": "[SbF₂(OH)₄]⁻ + 2 H⁺ + 2 e⁻ ⇌ [SbF₂(OH)₂]⁻ + 2 H₂O", "known_error": "Against 76 potentials that were measured, or follow from measured constants, ωB97M-V's values with 12 outer waters were 0.20 V off on average (34% of their mean size), with a mean error of +0.12. The other methods' average misses were: PBE0-D3(BJ) 0.19, r²SCAN-D4 0.31, CCSD(T) 0.08 (on 12). Between like-charged cases that differ only in the ion or the ligand, the 104 changes were off by 35% of their measured mean size, and 96% of the 83 of 0.2 V or more had the right sign. Within one oxidation state, the 46 changes were off by 14% of their measured mean size, and 100% of the 35 of 0.2 V or more had the right sign. The check of ωB97M-V, whose marks were 0.3 V, 50% and 85%, was passed. For the 6 with this case's charges, the mean error was +0.17, with a standard deviation of 0.39. For the 2 with this ion, the mean error was +0.01. Too few have this ligand to give an error for those.", "scatter": "Independent searches of one solute's outer waters scatter by about 6 kJ/mol, which here is a standard deviation of about 0.04 in the value.", "standard potential against the hydrogen electrode, in V": {"ωB97M-V": 0.49, "PBE0-D3(BJ)": 0.56, "r²SCAN-D4": 0.41, "CCSD(T)": 0.42}, "agreement": "The 4 methods agree in sign, and span 0.15, or 31% of ωB97M-V's value. They share the structures and the model of the water, whose errors aren't in that spread."}, {"model": "with no outer waters", "equation": "[SbF₂(OH)₄]⁻ + 2 H⁺ + 2 e⁻ ⇌ [SbF₂(OH)₂]⁻ + 2 H₂O", "known_error": "Against 76 potentials that were measured, or follow from measured constants, ωB97M-V's values with no outer waters were 0.47 V off on average (83% of their mean size), with a mean error of +0.43. The other methods' average misses were: PBE0-D3(BJ) 0.36, r²SCAN-D4 0.27, LC-ωPBE-D3(BJ) 0.44, CCSD(T) 0.29 (on 12). Between like-charged cases that differ only in the ion or the ligand, the 104 changes were off by 29% of their measured mean size, and 99% of the 83 of 0.2 V or more had the right sign. Within one oxidation state, the 46 changes were off by 18% of their measured mean size, and 100% of the 35 of 0.2 V or more had the right sign. The check of ωB97M-V, whose marks were 0.3 V, 50% and 85%, was missed. For the 6 with this case's charges, the mean error was +0.29, with a standard deviation of 0.45. For the 2 with this ion, the mean error was +0.18. Too few have this ligand to give an error for those.", "standard potential against the hydrogen electrode, in V": {"ωB97M-V": 0.53, "PBE0-D3(BJ)": 0.56, "r²SCAN-D4": 0.41, "LC-ωPBE-D3(BJ)": 0.46, "CCSD(T)": 0.46}, "agreement": "The 5 methods agree in sign, and span 0.15, or 28% of ωB97M-V's value. They share the structures and the model of the water, whose errors aren't in that spread.", "in_another_continuum": {"ωB97M-V in C-PCM": 0.5}}], "change_per_unit_of_pH_V": -0.059, "free_energy's_parts_kJ_per_mol, with H₂ as the reductant": {"ωB97M-V energy in a vacuum": -53.0, "ωB97M-V SMD solvation": -41.5, "B3LYP-D4 nuclear motion, with spin and symmetry": -8.0, "total with no outer waters": -102.5, "ωB97M-V change to the model with outer waters": 7.9, "total with 12 outer waters": -94.6}, "species": [{"species": "[SbF₂(OH)₄]⁻", "spin": "singlet", "coordination_number": 6, "shape": "octahedral", "opposite_each_other": ["F and OH", "F and OH", "OH and OH"], "bonds_to_the_centre": [{"donor": "F", "B3LYP-D4_lengths_Å": [1.981, 1.989], "ωB97M-V_bond_orders": [0.45, 0.45]}, {"donor": "OH", "B3LYP-D4_lengths_Å": [1.991, 1.997, 1.997, 2.0], "ωB97M-V_bond_orders": [0.61, 0.61, 0.6, 0.59]}], "ωB97M-V_charges_e": {"Sb": 2.48, "F, on average": -0.67, "OH, on average": -0.54}, "most_positive_proton": {"on": "O", "ωB97M-V_charge_e": 0.403, "B3LYP-D4_bond_length_Å": 0.972}, "ωB97M-V_levels_eV": {"highest filled": -10.961, "lowest empty": 0.289}, "ωB97M-V_dipole_D": 7.47, "ωB97M-V_SMD_solvation_energy_kJ_per_mol": -292.1, "CCSD_T1_diagnostic": 0.0147, "B3LYP-D4_zero_point_energy_kJ_per_mol": 148.1, "symmetry_number": 2, "searched": {"relaxations by the learned potential": 132, "constitutions ranked by DFT": 7, "forms that DFT began to relax": 7}, "B3LYP-D4_harmonic_wavenumbers_cm⁻¹": "121 136 156 171 175 210 230 236 243 249 264 270 275 479 495 548 559 570 582 912 926 941 944 3764 3766 3768 3770", "B3LYP-D4_atoms_Å": "Sb 0.000 0.000 0.000; F -1.697 -0.934 0.450; F -1.086 1.118 -1.223; O -0.447 1.373 1.371; O 0.141 -1.407 -1.410; O 1.002 -1.046 1.375; O 1.578 1.011 -0.700; H -0.117 1.093 2.241; H 0.926 -1.229 -1.954; H 1.303 -1.888 0.995; H 2.377 0.731 -0.224", "its_clusters_with_outer_waters": [{"hydrogen_bonds_given_to_the_outer_waters": 4, "hydrogen_bonds_taken_from_them": 6, "ωB97M-V_charge_on_them_e": -0.13, "B3LYP-D4_bonds_to_the_centre_Å": {"F": [1.988, 2.009], "OH": [1.979, 1.982, 1.987, 2.009]}, "ωB97M-V_chemical_potential_less_that_with_no_outer_waters_kJ_per_mol": 8.2}], "the_first_cluster's_B3LYP-D4_atoms_Å": "Sb 0.000 0.000 0.000; F -0.753 -1.850 -0.217; F -1.882 0.579 0.280; O 0.013 -0.324 1.956; O -0.312 0.115 -1.951; O 1.858 -0.749 -0.155; O 0.600 1.890 0.119; H 0.701 -0.980 2.236; H -0.140 1.013 -2.348; H 2.292 -0.534 -1.018; H 1.044 2.071 0.987; O 1.004 -1.666 -3.474; H 0.472 -1.020 -2.936; H 0.909 -2.512 -2.975; O 3.142 -0.288 -2.552; H 3.991 -0.751 -2.597; H 2.484 -0.861 -3.024; O 3.440 0.084 1.890; H 4.373 0.114 1.634; H 2.939 -0.180 1.075; O 2.371 -3.343 0.373; H 3.319 -3.492 0.242; H 2.220 -2.389 0.138; O 2.562 2.372 -1.775; H 2.849 1.479 -2.057; H 1.925 2.200 -1.041; O 0.514 -3.782 -1.721; H -0.086 -3.170 -1.246; H 1.273 -3.838 -1.102; O 0.210 -1.150 -6.009; H 0.818 -1.581 -6.629; H 0.507 -1.440 -5.108; O 0.211 2.418 -3.269; H 1.111 2.528 -2.885; H 0.353 2.119 -4.198; O 0.533 1.573 -5.888; H 0.449 0.589 -5.965; H 1.430 1.771 -6.198; O 2.013 2.365 2.429; H 2.633 1.607 2.297; H 2.558 3.159 2.322; O 1.955 -2.072 2.914; H 2.088 -2.690 2.165; H 2.643 -1.390 2.765; O -2.319 -0.993 3.229; H -2.040 -1.249 4.120; H -1.480 -0.756 2.763"}, {"species": "[SbF₂(OH)₂]⁻", "spin": "singlet", "coordination_number": 4, "shape": "seesaw", "opposite_each_other": ["F and F"], "bonds_to_the_centre": [{"donor": "F", "B3LYP-D4_lengths_Å": [2.123, 2.124], "ωB97M-V_bond_orders": [0.39, 0.39]}, {"donor": "OH", "B3LYP-D4_lengths_Å": [2.032, 2.033], "ωB97M-V_bond_orders": [0.66, 0.66]}], "ωB97M-V_charges_e": {"Sb": 1.64, "F, on average": -0.74, "OH, on average": -0.57}, "most_positive_proton": {"on": "O", "ωB97M-V_charge_e": 0.385, "B3LYP-D4_bond_length_Å": 0.972}, "ωB97M-V_levels_eV": {"highest filled": -9.405, "lowest empty": 1.109}, "ωB97M-V_dipole_D": 4.32, "ωB97M-V_SMD_solvation_energy_kJ_per_mol": -272.0, "CCSD_T1_diagnostic": 0.0165, "B3LYP-D4_zero_point_energy_kJ_per_mol": 74.2, "symmetry_number": 2, "searched": {"relaxations by the learned potential": 264, "constitutions ranked by DFT": 10, "forms that DFT began to relax": 8}, "B3LYP-D4_harmonic_wavenumbers_cm⁻¹": "123 132 206 206 222 255 276 339 378 497 534 849 858 3766 3767", "B3LYP-D4_atoms_Å": "Sb 0.000 0.000 0.000; F 1.993 -0.374 0.632; F -1.930 -0.366 -0.808; O -0.367 -1.688 1.071; O 0.593 -0.926 -1.709; H -1.292 -1.949 0.928; H 1.554 -1.067 -1.666", "its_clusters_with_outer_waters": [{"hydrogen_bonds_given_to_the_outer_waters": 2, "hydrogen_bonds_taken_from_them": 6, "ωB97M-V_charge_on_them_e": -0.3, "B3LYP-D4_bonds_to_the_centre_Å": {"F": [2.128, 2.192], "OH": [2.015, 2.033]}, "ωB97M-V_chemical_potential_less_that_with_no_outer_waters_kJ_per_mol": -2.0}], "the_first_cluster's_B3LYP-D4_atoms_Å": "Sb 0.000 0.000 0.000; F 1.682 0.580 1.168; F -1.536 -0.980 -1.218; O 0.092 -1.695 1.086; O 1.272 -0.649 -1.446; H -0.222 -2.492 0.592; H 2.194 -0.828 -1.115; O -0.399 -4.099 -0.258; H -1.305 -4.054 -0.633; H 0.177 -3.861 -1.024; O -5.437 -3.375 -1.830; H -4.449 -3.345 -1.803; H -5.677 -2.831 -2.594; O 4.344 0.428 1.349; H 4.454 -0.276 2.028; H 3.369 0.563 1.312; O 1.362 -5.423 1.378; H 1.802 -6.114 0.860; H 0.642 -5.087 0.795; O 2.530 -2.888 1.431; H 2.251 -3.832 1.436; H 1.680 -2.384 1.364; O 4.346 -1.749 3.125; H 3.695 -2.242 2.565; H 5.151 -2.288 3.107; O -2.690 -3.346 -1.677; H -2.359 -2.450 -1.429; H -2.279 -3.482 -2.564; O -1.231 -3.324 -4.067; H -0.379 -3.365 -3.577; H -1.384 -2.354 -4.154; O 3.748 -1.475 -0.631; H 4.115 -0.768 -0.054; H 3.380 -2.117 0.021; O 1.017 -3.175 -2.407; H 1.922 -3.460 -2.601; H 1.091 -2.234 -2.097; O -1.556 -0.556 -3.899; H -1.611 -0.650 -2.922; H -0.650 -0.198 -4.039; O 1.076 0.392 -3.941; H 1.221 0.029 -3.029; H 1.659 -0.129 -4.514"}], "run_times": ["a search by a learned potential (OrbMol-v2, with a cheap continuum), with single points and forces by B3LYP-D4 in C-PCM water in PySCF, 2 runs (10 to 14 atoms): 58 to 145 s each on 8 vCPUs (Intel Xeon).", "relaxation of the likeliest forms by B3LYP-D4 in C-PCM water, in PySCF (11 atoms): 205 s on 8 vCPUs (Intel Xeon).", "a search by a learned potential (OrbMol-v2, with a cheap continuum), with single points by B3LYP-D4 in C-PCM water in PySCF, 2 runs (3 to 7 atoms): 18 to 58 s each on 8 vCPUs (AMD EPYC).", "relaxation of the likeliest forms by B3LYP-D4 in C-PCM water, in PySCF, 3 runs (3 to 10 atoms): 17 to 101 s each on 4 vCPUs (AMD EPYC).", "vibrations by B3LYP-D4 in C-PCM water, in PySCF, 4 runs (2 to 11 atoms): 5 to 241 s each on 4 vCPUs (AMD EPYC).", "def2-TZVPD single points in PySCF, in four functionals in SMD water, and in ωB97M-V also in C-PCM and a vacuum, 7 runs (2 to 11 atoms): 5 to 245 s each on 4 vCPUs (AMD EPYC, Intel Xeon).", "a search of outer waters by a learned potential (OrbMol-v2, with a cheap continuum), 3 runs (43 to 47 atoms): 465 to 1,098 s each on 32 vCPUs (AMD EPYC, Intel Xeon).", "relaxation with outer waters by B3LYP-D4 in C-PCM water, in PySCF, 3 runs (43 to 47 atoms): 471 to 631 s each on 16 vCPUs (AMD EPYC, Intel Xeon).", "vibrations with outer waters by B3LYP-D4 in C-PCM water, in PySCF, 3 runs (43 to 47 atoms): 1,247 to 1,676 s each on 32 vCPUs (Intel Xeon).", "def2-TZVPD single points in PySCF, in three functionals in SMD water, 3 runs (43 to 47 atoms): 744 to 1,077 s each on 16 vCPUs (AMD EPYC).", "a search for forms with more bound waters by a learned potential (OrbMol-v2, with a cheap continuum), with single points by B3LYP-D4 in C-PCM water in PySCF (10 atoms): 26 s on 8 vCPUs (AMD EPYC).", "relaxation by B3LYP-D4 in C-PCM water, in PySCF (2 atoms): 17 s on 4 vCPUs (AMD EPYC)."]}